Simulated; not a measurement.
{"step": "SiH2F* → SiH2* + F*", "face": "hexagonal MoSi₂(10-11)", "about": "Part of a network of reactions for the thermal atomic layer deposition of MoSi2 on itself. The slab was cut from the crystal at rev-vdW-DF2's lattice (a = 4.612, c = 6.600 Å), and is 6.8 Å thick, with its lowest 45% of atoms held and Si outermost. In rev-vdW-DF2 it had the lowest surface energy, by only 0.7%, of 24 endings of 6 low-index faces that aren't polar, each in its smallest cell, at chemical potentials midway between those of the film's equilibria with its two neighbouring solids. In rev-vdW-DF2's tests of this slab with Cl, CO and an adatom, a finer k-mesh than the energies' moved an energy of adsorption by up to 0.02 eV (1.5%), a wider cell (where the site was the same) by 0.02 eV (1.3%), and more held layers by 0.03 eV (2.0%), where the percentages are of those energies' mean size. The solid MoSi2 of a cycle's reactions is the usual form, against which this one's static energy is +0.028 eV an atom in rev-vdW-DF2. The film is taken to be this form of the crystal, though it may grow in another, or be amorphous.", "method": "Plane-wave PAW DFT in our DFT code. rev-vdW-DF2 made the structures and vibrations, from starts that learned potentials proposed, and r²SCAN+rVV10, optB88-vdW and RPBE are single points on those structures. optB88-vdW is close kin to rev-vdW-DF2, so their agreement shows little, and RPBE has no dispersion, so it binds large fragments too weakly. A star marks what is adsorbed. Each fragment is alone in its cell on a clean face, where a film that grows is crowded and rough. Energies are electronic, with no zero-point energy unless they say so. The slab is Mo18Si42, with its lowest 27 atoms held, in a cell of 1.07 nm² by 22.5 Å, with a dipole correction. Its k-mesh is 2×2 shifted for structures and 3×3 for energies, which are extrapolated from a Gaussian smearing of 0.2 eV. Each energy had a search for lower electronic states. rev-vdW-DF2's also tested for a magnet, and the other methods have spin only where it found one. Wavenumbers are with the slab held still, so by the reduced mass the stretch of a bond to one of its atoms is too low, by up to about half where that atom is much the lighter. Reactants and products are each at their lowest found, and apart, from runs that aren't among those timed here. Atoms count as bonded within 1.22 times the sum of their covalent radii plus 0.1 Å, and hollows of different stacking aren't told apart.", "search": "The learned potential PET-MAD began 18 scans and 40 guesses with the bonds half made, and refined the lowest, which it also tried at 24 other places. Another learned potential climbed from 32 copies of the lowest tops. DFT tried 3 of the lowest paths, and a lower one may exist. Moves between sites and conformers are taken to be faster than the step. One calculator jumped between all these structures, which is the likely cause of any warning on its trajectory's energy.", "known_errors": ["Against 15 barriers of small molecules on Ru, Rh, Ir and NiAl, derived from measurements (three are those of functionals that match molecular beams, one of them RPBE), the mean absolute error was 0.41 eV (46% of the mean size) in rev-vdW-DF2, 0.50 (55%) in r²SCAN+rVV10, 0.35 (39%) in optB88-vdW and 0.16 (18%) in RPBE. On average rev-vdW-DF2 put the 7 from the gas 0.56 eV (77%) too low, the 5 splittings on the surface 0.29 eV (31%) too low and the 3 recombinations 0.28 eV (22%) too high. In rev-vdW-DF2, 29 differences between them of over 0.2 eV (0.87 on average) were 58% off, and 86% had the right sign. So rev-vdW-DF2 missed our pass mark (0.2 eV and 25%, with differences under 50% off and 85% right in sign). RPBE met it. Trends between faces are barely tested. No measured case had a halogen, a precursor or a large ligand, or was on Mo or a silicide.", "A random 162 steps were searched again on PET-MAD alone, about three times as hard and from another seed. In rev-vdW-DF2 its top was over 0.1 eV lower (about 14% of a typical barrier) in 24, and that much higher in 11. Only 10 of the lower ones were converged saddles that lead to the products, and those were at most 0.5 eV lower.", "As a test of the program alone, VASP made r²SCAN+rVV10 single points on the same structures for 1099 steps of smaller fragments without spin. Its barriers differed from our DFT code's by a mean 0.004 eV (0.6% of their mean size), and by at most 0.03."], "outcome": "The top is a saddle that was converged on DFT's forces, with a negative curvature along its mode. DFT relaxations from its two sides gave the structures before and after it. Those could stop at 0.05 eV/Å, so either may be a shelf and no true minimum.", "top_above_the_reactants_eV": {"rev-vdW-DF2": 0.05, "r²SCAN+rVV10": 0.05, "optB88-vdW": 0.07, "RPBE": 0.09, "range": "0.04 eV, of values near zero (0.02 eV without RPBE)"}, "reaction_energy_eV": {"rev-vdW-DF2": -0.18, "r²SCAN+rVV10": -0.2, "optB88-vdW": -0.14, "RPBE": -0.27, "range": "0.13 eV, 66% of their mean size (0.06 eV without RPBE)", "signs": "agree"}, "rates": {"about": "By transition-state theory, at kT/h over the highest in free energy of the top and the two sides, with no tunnelling, diffusion or count of equivalent paths. Where two fragments meet, a constant is per site, and is to be multiplied by both coverages. The adsorbate's atoms vibrate harmonically on a rigid slab, with imaginary modes and those under 50 cm⁻¹ raised to that, which understates the entropy of what is loosely bound.", "°C": [200, 300, 400], "forward": {"rev-vdW-DF2_zero_point_change_to_the_top_eV": -0.01, "rev-vdW-DF2_prefactor_over_the_top_at_300_°C_per_s": "2.0e+12", "log10_rate_constant_per_s": {"rev-vdW-DF2": [11.9, 12.0, 12.1], "r²SCAN+rVV10": [12.0, 12.0, 12.1], "optB88-vdW": [11.7, 11.8, 11.9], "RPBE": [11.5, 11.6, 11.8], "range": [0.5, 0.4, 0.3], "range_without_RPBE": [0.3, 0.2, 0.2]}}, "backward": {"rev-vdW-DF2_zero_point_change_to_the_top_eV": 0.04, "rev-vdW-DF2_prefactor_over_the_top_at_300_°C_per_s": "1.6e+12", "log10_rate_constant_per_s": {"rev-vdW-DF2": [9.3, 9.8, 10.1], "r²SCAN+rVV10": [9.2, 9.7, 10.0], "optB88-vdW": [9.6, 10.0, 10.3], "RPBE": [7.9, 8.7, 9.2], "range": [1.7, 1.3, 1.1], "range_without_RPBE": [0.4, 0.3, 0.3]}}}, "in_rev-vdW-DF2": {"apart": {"SiH2F*": "Si to 2 Mo and 1 Si; H to 1 Mo", "F*": "F to 1 Si", "SiH2*": "Si to 2 Mo and 2 Si; H to 1 Mo"}, "along_the_path": {"before": {"eV_against_the_top_on_the_structures_mesh": -0.04, "parting_F1–Si2_Å": 1.67, "bonded": "Si to 2 Mo and 1 Si; H to 1 Mo"}, "top": {"eV_against_the_top_on_the_structures_mesh": 0.0, "parting_F1–Si2_Å": 1.76, "bonded": "F to 1 Si; Si to 2 Mo and 2 Si; H to 1 Mo"}, "after": {"eV_against_the_top_on_the_structures_mesh": -0.65, "parting_F1–Si2_Å": 3.22, "bonded": "F to 1 Si; Si to 2 Mo and 2 Si; H to 1 Mo and 1 Si"}}, "at_the_top": {"bonds_to_the_slab_Å": {"F1–Si(s)": [2.1], "Si2–Mo(s)": [2.48, 2.7], "Si2–Si(s)": [2.66, 2.85], "H3–Mo(s)": [1.92]}, "own_bonds_Å": {"F1–Si2": 1.76, "Si2–H3": 1.67, "Si2–H4": 1.49}, "bader_charge_e": -0.46, "bader_charges_e": {"F1": -0.89, "Si2": 1.64, "H3": -0.58, "H4": -0.63}, "work_function_eV": {"clean": 5.07, "with_it": 4.92}, "d_band_centre_of_the_bonded_atoms_when_clean_eV": -0.19, "largest_move_of_a_slab_atom_Å": 1.0, "wavenumbers_cm-1": "7i 143 185 238 321 498 515 689 786 1244 1303 2159", "structure_Å": "F1 0.00 0.00 1.21; Si2 1.09 1.23 0.57; H3 -0.08 2.43 0.49; H4 1.73 1.56 1.87; Si(s) -0.31 -0.93 -0.65; Mo(s) 1.85 0.39 -1.63; Mo(s) 0.51 3.22 -1.15; Si(s) 3.00 2.69 -0.57"}}, "notes": ["Past the top further bonds part, to give SiH* + F* + H*, so the path doesn't end at the equation's products, and any backward rate follows only from detailed balance."], "doubts": ["Some of these results are doubtful; see the notes after them."], "notes_on_the_results": {"doubts": ["SiH2F* moves an atom of the slab by 0.94 Å, so it doesn't simply lie on the face as that was cut.", "SiH2F* has a pose 0.16 eV lower in rev-vdW-DF2 that counts as broken, though its Si–H distance is only 2.20 Å, so its energy depends on where a bond is taken to end.", "The top moves an atom of the slab by 1.0 Å, so it doesn't simply lie on the face as that was cut."]}, "run_times": ["a search for a fragment's poses with the learned potential PET-MAD (64 atoms): 133 s on 16 vCPUs (AMD EPYC).", "a search for a step's saddles with the learned potential PET-MAD (64 atoms): 825 s on 16 vCPUs (Intel Xeon).", "rev-vdW-DF2 search for a saddle and its ends in our DFT code, with the learned potential PET-MAD choosing the steps, 2 runs (64 atoms): 407 to 514 s each on 16 vCPUs (Intel Xeon).", "rev-vdW-DF2 relaxation of a slab in our DFT code (60 atoms): 35 s on 16 vCPUs (Intel Xeon).", "rev-vdW-DF2 single point on a slab in our DFT code, with a search for lower electronic states, 3 runs (60 to 64 atoms): 17 to 213 s each on 16 vCPUs (AMD EPYC, Intel Xeon).", "r²SCAN+rVV10 single point on a slab in our DFT code, with a search for lower electronic states, 2 runs (60 to 64 atoms): 61 to 94 s each on 16 vCPUs (AMD EPYC, Intel Xeon).", "optB88-vdW single point on a slab in our DFT code, with a search for lower electronic states, 2 runs (60 to 64 atoms): 55 to 101 s each on 16 vCPUs (Intel Xeon).", "RPBE single point on a slab in our DFT code, with a search for lower electronic states, 2 runs (60 to 64 atoms): 31 to 34 s each on 16 vCPUs (Intel Xeon).", "searches for saddles and their ends with a learned potential, and not DFT (64 atoms): 20 s on one shared H100.", "rev-vdW-DF2 force constants of an adsorbate by finite differences in our DFT code (64 atoms): 389 s on 16 vCPUs (Intel Xeon)."]}